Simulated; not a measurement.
{"material": "Fm-3m ZrN(100) on Fm-3m HoAs(100)", "family": "joints between two conductors", "design": {"substrate": "HoAs", "film": "ZrN", "fit": 1}, "method": "One abrupt interface between two stoichiometric slabs in vacuum, at 0 K, with the film strained to the substrate. Indices are on the axes of each space group's standard setting. Each crystal was relaxed beforehand in r²SCAN+rVV10 in VASP. The learned potential PET-MAD ranked its faces and endings, and with D3 chose the arrangement, and but for magnetic metals and some other magnets set the film's thinning and inner displacements and each slab's far face, which DFT holds as they are. r²SCAN+rVV10 in our DFT code (PAW, 480 eV, dipole correction) relaxed up to 6 Å on each side of the interface, and the same atoms of each slab alone, for up to three pairs of endings. The values are those of the pair with the highest work of separation less the cost of its two cuts, which is the potential's less what the bare slabs gain in DFT.", "check_against_measurements": {"summary": "The works were compared with published values for 30 pairs. The 6 pairs of solid elements, whose values rest on estimated surface energies, were 0.27 J/m² off (root mean square), but the 24 of a metal on a carbide, nitride or boride, mostly measured as liquid drops and then raised by 28% (the median by which the solid metals' calculated surface energies exceed their liquids' measured surface tensions), were 1.3 J/m² too high on average, and their differences hardly beat predicting none (1.15 against 1.26 J/m²). The work functions of 41 faces, nearly all of elements, were 0.31 eV off, and 0.11 eV too low on average. Works between other compounds, and the distance, are unchecked. About a fifth of the library was added after this comparison: most of its magnets, ordered alloys and semimetals, every crystal of over 24 atoms, and those with Pr, Nd or a noble gas.", "properties": {"work of separation": {"bar": "missed, with an error in a change of 1.18 J/m², against a bar of 0.45 and 1.44 for predicting no change", "least_change_taken_as_resolved": "1.45 J/m²"}, "contact potential": {"bar": "missed, with an error in a change of 0.41 eV, against a bar of 0.30 and 0.82 for predicting no change", "least_change_taken_as_resolved": "0.45 eV"}}}, "known_limit": "Where our DFT code holds a lanthanide's 4f shell in the core, it uses pslibrary's PAW files with an added f projector. That projector was set by agreement with VASP, so a repeat in VASP isn't wholly independent.", "warnings": ["The 4f electrons of Ho are held in the core, as for a trivalent atom, by pslibrary's PAW files with an added f projector that was set by agreement with VASP.", "Nothing tests how far the two crystals would react in time, or whether this interface could be grown. Other faces, endings or oxygen contents can give very different values."], "caution": "Some of these results are doubtful; see the notes after them.", "substrate": {"formula": "HoAs", "space_group": "Fm-3m", "lattice_lengths_A": [5.763, 5.763, 5.763], "face": "(100)", "cells_in_the_ending": 1, "outer_planes_before_relaxing": "HoAs, HoAs at 2.9 Å", "on_the_relaxed_bare_face": "each element's outermost atom lies at a depth of 0.0 Å for As and 0.2 Å for Ho", "bare_work_function_eV": 4.04}, "film": {"formula": "ZrN", "space_group": "Fm-3m", "lattice_lengths_A": [4.58, 4.58, 4.58], "face": "(100)", "cells_in_the_ending": 1, "outer_planes_before_relaxing": "ZrN, ZrN at 2.3 Å", "on_the_relaxed_bare_face": "each element's outermost atom lies at a depth of 0.0 Å for N and 0.2 Å for Zr", "note": "The lattice lengths are the unstrained crystal's, and the bare levels the strained film's.", "bare_work_function_eV": 2.16}, "fit": "8 cells of ZrN(100) on 5 of HoAs(100), with [010] along [01-3], in 83.0 Å² and 136 atoms; the film is strained by −0.5% and −0.5% in the plane and +0.4% along its normal", "values": {"work_of_separation_J_per_m2": 1.19, "shortest_distance_across_A": 2.78, "contact_potential_eV": -1.88}, "standard_errors": {}, "definitions": {"work_of_separation_J_per_m2": "The energy to part the interface into two relaxed slabs, with the film still strained.", "shortest_distance_across_A": "The shortest distance between an atom of the substrate and one of the film.", "contact_potential_eV": "The film's work function less the substrate's, on the bare faces that join."}, "search": ["the learned potential PET-MAD, with D3's dispersion, relaxed 32 placings, and has a work of separation of 1.10 J/m² for this one", "HoAs ends, before relaxing and in one cell of its face, in HoAs, HoAs at 2.9 Å", "ZrN ends, before relaxing and in one cell of its face, in ZrN, ZrN at 2.3 Å", "the potential has no spin, and was given Y in place of Ho"], "other_endings": [], "bonding": "shortest distance across 2.78 Å (N–Ho, the film's atom first); contacts within 1.17 times their covalent radii and 0.7 Å of both atoms' shortest: N–Ho 2.4 per nm² at 2.78–2.90 Å, Zr–As 7.2 per nm² at 2.85–3.24 Å, Zr–Ho 7.2 per nm² at 3.39–3.59 Å", "structure": {"cell_A": [[4.075, 8.151, 0.0], [-8.151, 4.075, 0.0], [0.0, 0.0, 38.4]], "symbols": "Ho As Ho As Ho As Ho As Ho As Ho As Ho As Ho As Ho As Ho As Ho As Ho As Ho As Ho As Ho As Ho As Ho As Ho As Ho As Ho As Zr N Zr N Zr N Zr N Zr N Zr N Zr N Zr N Zr N Zr N Zr N Zr N Zr N Zr N Zr N Zr N Zr N Zr N Zr N Zr N Zr N Zr N Zr N Zr N Zr N Zr N Zr N Zr N Zr N Zr N Zr N Zr N Zr N Zr N Zr N Zr N Zr N Zr N Zr N Zr N Zr N Zr N Zr N Zr N Zr N Zr N Zr N Zr N", "substrate_atoms": 40, "positions_from_the_learned_potential_A": [[-2.04, 6.12, 7.69], [-4.08, 4.08, 7.55], [-4.08, 4.08, 10.5], [-2.04, 6.12, 10.52], [-2.01, 6.1, 13.41], [-4.08, 4.06, 13.37], [-4.04, 4.0, 16.11], [-2.06, 6.01, 16.32], [-2.04, 10.19, 7.69], [-4.08, 8.16, 7.55], [-4.08, 8.15, 10.5], [-2.04, 10.19, 10.52], [-2.04, 10.16, 13.41], [-4.07, 8.15, 13.36], [-4.08, 8.16, 16.12], [-2.12, 10.18, 16.42], [-6.12, 6.12, 7.69], [-0.0, 0.01, 7.55], [-0.0, 0.0, 10.5], [-6.12, 6.12, 10.52], [-6.11, 6.15, 13.4], [0.01, 0.01, 13.37], [-0.0, 0.07, 16.11], [-6.01, 6.13, 16.39], [2.04, 6.12, 7.69], [-0.0, 4.08, 7.55], [-0.0, 4.08, 10.5], [2.04, 6.12, 10.52], [2.0, 6.12, 13.41], [0.0, 4.07, 13.45], [0.12, 4.14, 16.38], [2.04, 6.21, 16.32], [-2.04, 2.04, 7.69], [-0.0, 8.16, 7.55], [-0.0, 8.15, 10.5], [-2.04, 2.04, 10.52], [-2.03, 2.03, 13.42], [-0.01, 8.16, 13.45], [-0.12, 8.06, 16.34], [-2.03, 2.02, 16.48], [-3.61, 6.53, 30.64], [-2.59, 8.57, 30.85], [-5.65, 7.55, 28.45], [-3.61, 6.53, 28.49], [-3.61, 6.53, 26.18], [-4.63, 4.49, 26.18], [-5.65, 7.55, 23.88], [-3.61, 6.53, 23.88], [-3.59, 6.56, 21.59], [-5.66, 7.54, 21.53], [-5.68, 7.47, 19.3], [-3.63, 6.56, 19.33], [-1.57, 10.61, 30.64], [-4.63, 4.49, 30.85], [-3.61, 11.62, 28.45], [-1.57, 10.6, 28.49], [-1.57, 10.6, 26.18], [-2.59, 8.57, 26.18], [-3.61, 11.62, 23.88], [-1.57, 10.6, 23.88], [-1.55, 10.58, 21.65], [-3.61, 11.61, 21.58], [-3.56, 11.58, 19.46], [-1.54, 10.64, 19.43], [-2.59, 3.47, 30.64], [-1.57, 5.51, 30.85], [-4.63, 4.49, 28.45], [-2.59, 3.47, 28.49], [-2.59, 3.47, 26.18], [0.47, 9.59, 26.18], [-4.63, 4.49, 23.88], [-2.59, 3.47, 23.88], [-2.57, 3.5, 21.6], [-4.63, 4.51, 21.58], [-4.67, 4.52, 19.47], [-2.63, 3.54, 19.33], [0.47, 4.49, 30.64], [1.49, 6.53, 30.85], [-1.57, 5.51, 28.45], [0.47, 4.49, 28.49], [0.47, 4.49, 26.18], [-0.55, 2.45, 26.18], [-1.57, 5.51, 23.88], [0.47, 4.49, 23.88], [0.44, 4.5, 21.51], [-1.57, 5.53, 21.5], [-1.63, 5.56, 19.19], [0.42, 4.44, 19.06], [-0.55, 7.55, 30.64], [0.47, 9.59, 30.85], [-2.59, 8.57, 28.45], [-0.55, 7.55, 28.49], [-0.55, 7.55, 26.18], [-1.57, 5.51, 26.18], [-2.59, 8.57, 23.88], [-0.55, 7.55, 23.88], [-0.53, 7.53, 21.52], [-2.58, 8.57, 21.53], [-2.55, 8.63, 19.32], [-0.5, 7.61, 19.09], [2.5, 8.57, 30.64], [-0.55, 2.46, 30.85], [0.47, 9.59, 28.45], [2.5, 8.57, 28.49], [2.5, 8.57, 26.18], [1.49, 6.53, 26.18], [0.47, 9.59, 23.88], [2.5, 8.57, 23.88], [2.49, 8.55, 21.6], [0.48, 9.59, 21.53], [0.51, 9.66, 19.32], [2.54, 8.51, 19.34], [-6.66, 5.51, 30.64], [-5.64, 7.55, 30.85], [-0.55, 2.45, 28.45], [-6.66, 5.51, 28.49], [-6.67, 5.51, 26.18], [-3.61, 11.62, 26.18], [-0.55, 2.45, 23.88], [-6.67, 5.51, 23.88], [-6.7, 5.54, 21.63], [-0.57, 2.45, 21.53], [-0.6, 2.39, 19.3], [-6.7, 5.46, 19.39], [-4.63, 9.59, 30.64], [-3.61, 11.63, 30.85], [1.48, 6.53, 28.45], [-4.63, 9.59, 28.49], [-4.63, 9.59, 26.18], [-5.65, 7.55, 26.18], [1.49, 6.53, 23.88], [-4.63, 9.59, 23.88], [-4.66, 9.55, 21.59], [1.49, 6.52, 21.5], [1.54, 6.5, 19.18], [-4.59, 9.55, 19.31]], "relaxed_positions_A": [[-2.04, 6.12, 7.69], [-4.08, 4.08, 7.55], [-4.08, 4.08, 10.5], [-2.04, 6.12, 10.52], [-2.01, 6.1, 13.38], [-4.08, 4.07, 13.35], [-4.04, 4.01, 16.06], [-2.07, 6.03, 16.31], [-2.04, 10.19, 7.69], [-4.08, 8.16, 7.55], [-4.08, 8.15, 10.5], [-2.04, 10.19, 10.52], [-2.04, 10.17, 13.37], [-4.08, 8.15, 13.34], [-4.09, 8.17, 16.06], [-2.13, 10.18, 16.41], [-6.12, 6.12, 7.69], [-0.0, 0.01, 7.55], [-0.0, 0.0, 10.5], [-6.12, 6.12, 10.52], [-6.12, 6.14, 13.38], [0.0, 0.01, 13.35], [-0.03, 0.06, 16.06], [-6.02, 6.12, 16.41], [2.04, 6.12, 7.69], [-0.0, 4.08, 7.55], [-0.0, 4.08, 10.5], [2.04, 6.12, 10.52], [2.0, 6.12, 13.38], [0.0, 4.07, 13.42], [0.11, 4.13, 16.31], [2.05, 6.2, 16.3], [-2.04, 2.04, 7.69], [-0.0, 8.16, 7.55], [-0.0, 8.15, 10.5], [-2.04, 2.04, 10.52], [-2.04, 2.04, 13.39], [-0.01, 8.16, 13.41], [-0.12, 8.07, 16.27], [-2.04, 2.02, 16.47], [-3.6, 6.54, 30.59], [-2.58, 8.58, 30.8], [-5.64, 7.56, 28.41], [-3.6, 6.54, 28.44], [-3.6, 6.54, 26.13], [-4.62, 4.5, 26.13], [-5.64, 7.56, 23.83], [-3.6, 6.54, 23.83], [-3.58, 6.57, 21.55], [-5.66, 7.55, 21.44], [-5.67, 7.5, 19.21], [-3.63, 6.57, 19.3], [-1.57, 10.61, 30.59], [-4.62, 4.5, 30.8], [-3.61, 11.63, 28.41], [-1.57, 10.61, 28.44], [-1.57, 10.61, 26.13], [-2.59, 8.58, 26.13], [-3.6, 11.63, 23.83], [-1.57, 10.61, 23.83], [-1.53, 10.58, 21.59], [-3.6, 11.62, 21.49], [-3.56, 11.58, 19.34], [-1.53, 10.64, 19.39], [-2.59, 3.48, 30.59], [-1.56, 5.52, 30.8], [-4.62, 4.5, 28.41], [-2.59, 3.48, 28.44], [-2.59, 3.48, 26.13], [0.47, 9.59, 26.13], [-4.62, 4.5, 23.83], [-2.59, 3.48, 23.83], [-2.56, 3.51, 21.55], [-4.63, 4.51, 21.49], [-4.68, 4.54, 19.35], [-2.62, 3.54, 19.3], [0.47, 4.5, 30.59], [1.49, 6.54, 30.8], [-1.57, 5.52, 28.41], [0.47, 4.5, 28.44], [0.47, 4.5, 26.13], [-0.55, 2.46, 26.13], [-1.57, 5.52, 23.83], [0.47, 4.5, 23.83], [0.44, 4.52, 21.49], [-1.58, 5.54, 21.42], [-1.62, 5.55, 19.09], [0.42, 4.46, 19.06], [-0.55, 7.56, 30.59], [0.47, 9.6, 30.8], [-2.59, 8.57, 28.41], [-0.55, 7.56, 28.44], [-0.55, 7.56, 26.13], [-1.57, 5.52, 26.13], [-2.59, 8.58, 23.83], [-0.55, 7.56, 23.83], [-0.51, 7.53, 21.5], [-2.57, 8.58, 21.44], [-2.55, 8.62, 19.23], [-0.49, 7.6, 19.1], [2.51, 8.58, 30.59], [-0.55, 2.46, 30.8], [0.47, 9.59, 28.41], [2.51, 8.57, 28.44], [2.51, 8.58, 26.13], [1.49, 6.54, 26.13], [0.47, 9.59, 23.83], [2.51, 8.58, 23.83], [2.48, 8.55, 21.54], [0.48, 9.61, 21.44], [0.51, 9.66, 19.22], [2.54, 8.52, 19.3], [-6.66, 5.52, 30.59], [-5.64, 7.56, 30.8], [-0.55, 2.46, 28.41], [-6.66, 5.52, 28.44], [-6.66, 5.52, 26.13], [-3.6, 11.63, 26.13], [-0.55, 2.46, 23.83], [-6.66, 5.52, 23.83], [-6.7, 5.55, 21.58], [-0.56, 2.45, 21.44], [-0.59, 2.4, 19.2], [-6.7, 5.48, 19.38], [-4.62, 9.6, 30.59], [-3.6, 11.63, 30.8], [1.49, 6.54, 28.41], [-4.62, 9.59, 28.44], [-4.62, 9.59, 26.13], [-5.64, 7.56, 26.13], [1.49, 6.54, 23.83], [-4.62, 9.59, 23.83], [-4.66, 9.56, 21.54], [1.5, 6.52, 21.41], [1.54, 6.52, 19.08], [-4.6, 9.55, 19.29]], "largest_force_eV_per_A": 0.067}, "notes_on_the_results": {"warnings": ["HoAs has few states at its Fermi level, which its faces, strain or doping can therefore move, and it's calculated without spin–orbit coupling."]}, "run_times": ["structure search with the learned potential PET-MAD and D3 (136 atoms): 137 s on 16 vCPUs (AMD EPYC).", "r²SCAN+rVV10 relaxation of a slab in our DFT code, 3 runs (40 to 136 atoms): 29 to 201 s each on 16 vCPUs (AMD EPYC, Intel Xeon).", "r²SCAN+rVV10 single point of a slab in our DFT code (136 atoms): 514 s on 60 vCPUs (AMD EPYC).", "r²SCAN+rVV10 single point of a slab in our DFT code, 2 runs (40 to 96 atoms): 91 to 464 s each on 16 vCPUs (AMD EPYC)."]}